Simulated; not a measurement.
{"formula": "BaMnBr4", "space_group": "I4_1/amd", "property": "magnetic ground state among collinear orders", "method": {"name": "r²SCAN+U+rVV10 (U = 1.7 eV on Mn)", "program": "dft", "known_error": "On oxides and halides with a U in our tests, it told rightly whether a magnet has a net moment or is an antiferromagnet in 158 of 184, missed measured ordered moments by 0.3 μB on average, and gave an order to 10 of 11 that really have none. Its competing phases and elements may have used any of our builds. Put on one zero, their energies agreed within 0.13 meV per atom in nine of ten, but about one magnetic run in fifty ended in another state."}, "notes": ["The moments are spins alone, and a site's is that within a sphere whose radius is about 0.4 of its atom's shortest bond.", "In our tests on five chlorides and bromides, the gap in r²SCAN with a U was up to 1.5 eV too narrow."], "caution": "Some of these results are doubtful; see the notes after them.", "structure": {"origin_choice": 2, "cell": {"a": 10.17, "c": 8.871}, "sites": [["Ba", "4a", 0, 0.75, 0.125], ["Mn", "4b", 0, 0.25, 0.375], ["Br", "16h", 0, 0.0642, 0.1905]], "relaxed_in": "r²SCAN+U+rVV10 (U = 1.7 eV on Mn)", "starting_structure": "a calculated one from the Alexandria database"}, "values": {"magnetic_order": "antiferromagnetic", "kind_of_order_is_decided_in_this_method": true, "net_moment_μB_per_formula_unit": 0.0, "site_moments_μB": {"Mn": [4.42, -4.42]}, "list_of_orders": [{"order": "the ground state's order (spins opposed in all of the Mn–Mn pairs at 5.55 Å)", "energy_meV_per_magnetic_atom": -0.9}, {"order": "spins opposed in 1/4 of the Mn–Mn pairs at 5.55 Å", "energy_meV_per_magnetic_atom": -0.7}, {"order": "spins opposed in half of the Mn–Mn pairs at 5.55 Å", "energy_meV_per_magnetic_atom": -0.5}, {"order": "spins opposed in 3/4 of the Mn–Mn pairs at 5.55 Å", "energy_meV_per_magnetic_atom": -0.4}, {"order": "parallel spins", "energy_meV_per_magnetic_atom": 0}]}, "ground_state": {"method": "r²SCAN+U+rVV10", "program": "dft", "energy_above_hull_meV_per_atom": 90}, "notes_on_the_results": {"notes": ["By their coarse meshes of k-points, the list's energies can be several meV off.", "The lowest orders that were compared lie within 1 meV per magnetic atom of each other, so in this method the crystal would order only below about 10 K, if at all, unless other pairs of spins couple more strongly.", "Spins are opposed in all of the Mn–Mn pairs at 5.55 Å. The spins form alternating (110) layers, 3.6 Å apart.", "This is the lowest state found from five collinear starts. The list's distances and energies, per Mn, are from rougher runs with fewer k-points, on the structure relaxed from parallel spins. With the full k-points, and relaxed only where that promised a gain, this state lies 0.9 meV per Mn below parallel spins. Relaxing this order promised next to no gain, so its structure is the one to which the parallel start relaxed."]}}